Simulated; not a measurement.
{"title": "CHF₃ breaking its C–F bond, on bare anatase TiO₂(101)", "sort": "an etchant's dissociation", "process": "chemical etching, by neutral molecules or atoms in a vacuum, with no ions, light or solvent", "equation": "the surface + CHF₃(g) → CHF₂ (on 1 O and 1 Ti) + F (on 1 Ti)", "notation": "A star marks an atom that is bound to the rest of the solid, a dot a dangling bond, and (g) one molecule or atom in the gas.", "surface": "bare anatase TiO₂(101).", "molecules": ["CHF₃, trifluoromethane"], "series": [{"series": "A molecule breaks one of its bonds on a bare surface (the surface: bare anatase TiO₂(101))", "what_changes": "the etchant", "here": "CHF₃"}, {"series": "A molecule breaks one of its bonds on a bare surface (the etchant: CHF₃)", "what_changes": "the surface and its site", "here": "bare anatase TiO₂(101)"}], "method": {"slab": "The slab was cut from the bulk crystal, with 4 corrugated layers, of which the lowest is held. Its back is bare and relaxed. For this record DFT relaxed all but the 36 held atoms of the slab's 144 (Ti₄₈O₉₆), in a periodic cell of 11.33 by 10.25 Å at 90° (1.16 nm²) that is 30 Å high.", "dft": "Plane-wave PAW DFT in our DFT code, with a cutoff of 570 eV (around which the plane waves fade out), the Γ point alone, Gaussian smearing of 0.01 eV and a dipole correction. Each gas is one molecule in a box, at the same cutoff. Structures were converged on r²SCAN+rVV10's own forces, to 0.03 eV/Å unless a doubt says otherwise, by our optimiser, in which a learned potential only chooses the next point. Each energy is then a single point with a search for lower electronic states, magnetic ones included. The values in HSE06-D3(BJ), rev-vdW-DF2, RPBE and ωB97M-V are such single points on r²SCAN+rVV10's structures, and not those methods' own minima or saddles. RPBE has no dispersion term, so can put a state that dispersion binds, as it does a large adsorbed molecule, far too high. VASP 6.6.1 repeated r²SCAN+rVV10's single points, with its own PAW datasets and a cutoff of 600 eV.", "search": "Paths were searched with the potential PET-MAD (PET-MAD-S 1.6, learned from r²SCAN without spin), with D3(BJ) added. From 2 choices of reacting atoms it relaxed 112 poses with the bonds half made, tried to climb from 16 of them to saddles, and drove the bonds from 10 other starts, and found 26 paths, repeats included. 7 of the lowest paths were then tried in DFT. The record gives one that runs downhill from the gas if there is one, and otherwise the lowest, preferring those without side reactions. Each saddle has a negative curvature in DFT, and was followed down on both sides. A lower path, or another reaction altogether, may exist. Any barrier between the gas and the path's start wasn't searched for in DFT. Beside those counts, a second search from 32 new starts, with another learned potential, offered DFT two further paths. The lowest product was sought from poses of the whole gas, and then by 434 relaxations in another learned potential, with the fragments set down at random sites or as in like cases' products. DFT relaxed 4 of the forms that those searches gave. The times that are listed leave out those searches' runs on the potentials.", "zero_point_terms": "They are harmonic, from the vibrations of 14 atoms at and around the reacting bonds, with all the others held.", "warnings": "The optimiser's points go through the program's interface for dynamics, which can warn of a trajectory's energy whenever the search jumps to an unrelated structure. A real change of electronic state at a given structure shows against its single point, and is then listed as a doubt."}, "known_errors": ["This sort of step hasn't been checked against measurements. Where 17 saddles from the same search were set against experiments, mostly for small molecules on silicon and metals, r²SCAN+rVV10's energy from the gas was off by 0.38 eV on average (70% of their mean size), and too low in 16.", "In a random 44 steps with a whole barrier, a harder search from another seed moved that by a mean 0.04 eV (3%), and lowered no highest saddle by over 0.05 eV, but in two it found only a barrier 0.3 or 0.5 eV (5 or 48%) higher. Of eight with a partial or stray path, it lowered one by 1.05 eV (75% of those barriers' mean). Of 11 with no barrier, it gave a saddle in one. ", "Energies are electronic ones, extrapolated to no smearing, with no zero-point, thermal or entropy terms and no spin–orbit coupling. They hold for this slab and coverage, and the slab's size wasn't varied for this case.", "The usual search tries only some starts, at nearby pairs of sites, so for a dissociation it can miss a much easier route, such as an attack from another side or by a farther atom."], "reacting_bonds": {"mechanism_searched": "One C–F bond parts. The halves were drawn towards open atoms of the surface, but are free to end anywhere, or to part further.", "site_and_mechanism": "with F drawn to Ti and C to O", "bonds_to_break": ["F147–C145"], "pairs_that_the_search_drew_together": ["Ti133–F147", "O141–C145"]}, "outcome": "One saddle was found on the path. The lowest product found with no other bond of the gas parted is CHF₂ (on 1 O) + F (on 1 Ti).", "values": [{"quantity": "barrier", "definition": "The energy of the saddle less that of the path's start.", "eV": {"r²SCAN+rVV10": 1.59, "HSE06-D3(BJ)": 1.81, "rev-vdW-DF2": 1.56, "RPBE": 1.84, "ωB97M-V": 1.74, "r²SCAN+rVV10 in VASP": 1.59}, "agreement": "The slab's 4 methods with dispersion span 0.25 eV, or 16% of r²SCAN+rVV10's value.", "zero_point_term_to_add_eV": {"r²SCAN+rVV10": -0.05}}, {"quantity": "saddle's energy from the gas", "definition": "The energy of the saddle less that of the reactants apart. It's negative where the saddle lies below the gas's level.", "eV": {"r²SCAN+rVV10": 1.06, "HSE06-D3(BJ)": 1.37, "rev-vdW-DF2": 1.19, "RPBE": 1.97, "ωB97M-V": 1.23, "r²SCAN+rVV10 in VASP": 1.07}, "agreement": "The slab's 4 methods with dispersion agree on the sign, and span 0.31 eV, or 29% of r²SCAN+rVV10's value. RPBE, without dispersion, has the same sign as r²SCAN+rVV10.", "zero_point_term_to_add_eV": {"r²SCAN+rVV10": -0.03}}, {"quantity": "reverse barrier", "definition": "The energy of the saddle less that of the path's end.", "eV": {"r²SCAN+rVV10": 2.39, "HSE06-D3(BJ)": 2.54, "rev-vdW-DF2": 2.3, "RPBE": 2.41, "ωB97M-V": 2.53, "r²SCAN+rVV10 in VASP": 2.4}, "agreement": "The slab's 4 methods with dispersion span 0.24 eV, or 10% of r²SCAN+rVV10's value.", "zero_point_term_to_add_eV": {"r²SCAN+rVV10": -0.04}}, {"quantity": "largest rise", "definition": "Each method's own largest rise from one state to a later one, between the reactants and the products, among the states that it calculated. In r²SCAN+rVV10 it's from the path's start to the saddle.", "eV": {"r²SCAN+rVV10": 1.59, "HSE06-D3(BJ)": 1.81, "rev-vdW-DF2": 1.56, "RPBE": 1.97, "ωB97M-V": 1.74, "r²SCAN+rVV10 in VASP": 1.59}, "agreement": "The slab's 4 methods with dispersion span 0.25 eV, or 16% of r²SCAN+rVV10's value.", "zero_point_term_to_add_eV": {"r²SCAN+rVV10": -0.05}}, {"quantity": "adsorption energy", "definition": "The energy of the path's start less that of the reactants apart. It's negative where the gas binds, before it reacts. Only places near the reacting sites were searched.", "eV": {"r²SCAN+rVV10": -0.52, "HSE06-D3(BJ)": -0.44, "rev-vdW-DF2": -0.37, "RPBE": 0.13, "ωB97M-V": -0.51, "r²SCAN+rVV10 in VASP": -0.52}, "agreement": "The slab's 4 methods with dispersion agree on the sign, and span 0.15 eV, or 29% of r²SCAN+rVV10's value. RPBE, without dispersion, has the opposite sign to r²SCAN+rVV10.", "zero_point_term_to_add_eV": {"r²SCAN+rVV10": 0.02}}, {"quantity": "reaction energy", "definition": "The energy of the path's end less that of the reactants apart. It's negative where the step releases energy. The product is the minimum in which this path ends, and may not be the lowest.", "eV": {"r²SCAN+rVV10": -1.32, "HSE06-D3(BJ)": -1.17, "rev-vdW-DF2": -1.11, "RPBE": -0.45, "ωB97M-V": -1.3, "r²SCAN+rVV10 in VASP": -1.33}, "agreement": "The slab's 4 methods with dispersion agree on the sign, and span 0.21 eV, or 16% of r²SCAN+rVV10's value. RPBE, without dispersion, has the same sign as r²SCAN+rVV10.", "zero_point_term_to_add_eV": {"r²SCAN+rVV10": 0.01}}, {"quantity": "reaction energy to the lowest product found", "definition": "The energy of the same bond's splitting, to the lowest product of a separate search over sites and conformers, which a learned potential proposed and DFT relaxed. No path to that product was calculated. This case's series take this value. In it C145 is bonded to H146, O139, F148 and F149; F147 is bonded to Ti133.", "eV": {"r²SCAN+rVV10": -1.5, "HSE06-D3(BJ)": -1.37, "rev-vdW-DF2": -1.27, "RPBE": -0.56, "ωB97M-V": -1.48, "r²SCAN+rVV10 in VASP": -1.51}, "agreement": "The slab's 4 methods with dispersion agree on the sign, and span 0.23 eV, or 15% of r²SCAN+rVV10's value. RPBE, without dispersion, has the same sign as r²SCAN+rVV10."}], "rate_constants": {"about": "log₁₀ of rates in s⁻¹ over one saddle at one site, by harmonic transition-state theory. Each takes its method's energies, and r²SCAN+rVV10's quantum vibrations of the atoms that the zero-point terms cover, with those under 50 cm⁻¹ raised to that. The spread is that of the methods with dispersion. It isn't the whole error, since tunnelling, other paths, anharmonic motion and the other atoms' entropy are left out. None is given where a barrier is too low for the theory, or from a molecule that the method binds by under 3kT. They haven't been checked against measurements, and aren't rates of growth or etching.", "tables": [{"of": "From the gas over the saddle. It's for a free site and an ideal gas at 1 Torr, and holds while adsorbed molecules mostly desorb again. None is given where they would mostly fill the site.", "rates": [{"celsius": 25, "log10_per_second": {"r²SCAN+rVV10": -16.9, "HSE06-D3(BJ)": -22.2, "rev-vdW-DF2": -19.0, "RPBE": -32.2, "ωB97M-V": -19.7}, "spread_in_decades": 5.3}, {"celsius": 250, "log10_per_second": {"r²SCAN+rVV10": -9.0, "HSE06-D3(BJ)": -12.0, "rev-vdW-DF2": -10.2, "RPBE": -17.7, "ωB97M-V": -10.6}, "spread_in_decades": 3.0}, {"celsius": 600, "log10_per_second": {"r²SCAN+rVV10": -4.5, "HSE06-D3(BJ)": -6.3, "rev-vdW-DF2": -5.2, "RPBE": -9.8, "ωB97M-V": -5.5}, "spread_in_decades": 1.8}]}, {"of": "From the path's start over the saddle. The molecule can desorb instead, so this doesn't rank gases by how readily they react.", "rates": [{"celsius": 25, "log10_per_second": {"r²SCAN+rVV10": -14.2, "HSE06-D3(BJ)": -18.0, "rev-vdW-DF2": -13.7, "RPBE": null, "ωB97M-V": -16.8}, "spread_in_decades": 4.3}, {"celsius": 250, "log10_per_second": {"r²SCAN+rVV10": -2.9, "HSE06-D3(BJ)": -5.1, "rev-vdW-DF2": -2.7, "RPBE": null, "ωB97M-V": -4.4}, "spread_in_decades": 2.4}, {"celsius": 600, "log10_per_second": {"r²SCAN+rVV10": 3.1, "HSE06-D3(BJ)": 1.8, "rev-vdW-DF2": 3.3, "RPBE": null, "ωB97M-V": 2.2}, "spread_in_decades": 1.5}]}, {"of": "Backwards from the path's end over the saddle.", "rates": [{"celsius": 25, "log10_per_second": {"r²SCAN+rVV10": -27.5, "HSE06-D3(BJ)": -30.1, "rev-vdW-DF2": -26.0, "RPBE": -28.0, "ωB97M-V": -29.9}, "spread_in_decades": 4.1}, {"celsius": 250, "log10_per_second": {"r²SCAN+rVV10": -10.4, "HSE06-D3(BJ)": -11.8, "rev-vdW-DF2": -9.5, "RPBE": -10.6, "ωB97M-V": -11.7}, "spread_in_decades": 2.3}, {"celsius": 600, "log10_per_second": {"r²SCAN+rVV10": -1.2, "HSE06-D3(BJ)": -2.1, "rev-vdW-DF2": -0.7, "RPBE": -1.3, "ωB97M-V": -2.0}, "spread_in_decades": 1.4}]}]}, "states": {"about": "All of these are r²SCAN+rVV10's, unless a key names another method. An atom's number is its place in the cell, and a bonded neighbour is any atom within about 1.3 times the sum of the covalent radii, which at a saddle can be a mere contact. Energies count from the surface before the step, with any arriving gas far away. An imaginary wavenumber is from DFT's curvature along a direction that the optimiser's model gave, so its size is a lower limit. Stiff vibrations are the harmonic ones above 1300 cm⁻¹, of the atoms around the reacting bonds alone. A slab's gap and edges are those of the whole thin slab at its k-points, surface states and underside included, so they aren't the material's own. Where a molecule has no bound empty level, its LUMO is a state of its box. The dipole is the whole cell's, and is positive where its positive end is on top.", "in_order": [{"state": "the surface before the step", "is": "a minimum", "bonded_neighbours_Å": {"Ti133": "O109 1.77, O139 1.82, O127 1.97, O128 1.97, O123 2.03", "O141": "Ti135 1.82, Ti117 1.84"}, "bader_charges_e": {"Ti133": 2.29, "O141": -1.04}, "gap_eV": {"r²SCAN+rVV10": 2.89, "HSE06-D3(BJ)": 4.03}, "band_edges_from_the_vacuum_eV": {"r²SCAN+rVV10": {"highest_filled": -7.85, "lowest_empty": -4.96}, "HSE06-D3(BJ)": {"highest_filled": -8.58, "lowest_empty": -4.55}}, "dipole_e_Å": 0.0}, {"state": "the arriving gas", "is": "a molecule of CHF₃", "lengths_Å": {"F147–C145": 1.34}, "stiff_vibrations_per_cm": [1378, 1383, 3103], "bonded_neighbours_Å": {"C145": "H146 1.09, F148 1.34, F147 1.34, F149 1.34", "F147": "C145 1.34"}, "bader_charges_e": {"C145": 1.93, "F147": -0.67}, "homo_lumo_gap_eV": {"r²SCAN+rVV10": 9.86, "HSE06-D3(BJ)": 10.66}}, {"state": "the path's start", "is": "a minimum", "energy_eV": -0.52, "lengths_Å": {"F147–C145": 1.39, "Ti133–F147": 2.37, "O141–C145": 3.09}, "stiff_vibrations_per_cm": [1356, 1387, 3162], "bonded_neighbours_Å": {"Ti133": "O109 1.80, O139 1.82, O128 1.97, O127 1.97, O123 2.04, F147 2.37", "O141": "Ti135 1.83, Ti117 1.85", "C145": "H146 1.09, F149 1.33, F148 1.33, F147 1.39", "F147": "C145 1.39, Ti133 2.37"}, "bader_charges_e": {"Ti133": 2.32, "O141": -1.07, "C145": 1.86, "F147": -0.68, "sum over the atoms from the gas": -0.01}, "gap_eV": {"r²SCAN+rVV10": 2.89, "HSE06-D3(BJ)": 4.02}, "dipole_e_Å": -0.05}, {"state": "the saddle", "is": "a saddle", "energy_eV": 1.06, "lengths_Å": {"F147–C145": 2.11, "Ti133–F147": 1.92, "O141–C145": 2.22}, "imaginary_wavenumber_per_cm": 321, "stiff_vibrations_per_cm": [1459, 3215], "bonded_neighbours_Å": {"Ti133": "O139 1.81, O109 1.95, O127 1.98, O128 2.00, O123 2.13, F147 1.92", "O141": "Ti135 1.83, Ti117 1.96", "C145": "H146 1.08, F148 1.26, F149 1.27", "F147": "Ti133 1.92"}, "bader_charges_e": {"Ti133": 2.38, "O141": -1.1, "C145": 1.7, "F147": -0.68, "sum over the atoms from the gas": 0.02}, "gap_eV": {"r²SCAN+rVV10": 2.88, "HSE06-D3(BJ)": 4.02}, "dipole_e_Å": 0.25}, {"state": "the path's end", "is": "a minimum", "energy_eV": -1.32, "lengths_Å": {"F147–C145": 3.16, "Ti133–F147": 1.79, "O141–C145": 1.33}, "stiff_vibrations_per_cm": [1310, 1385, 3116], "bonded_neighbours_Å": {"Ti133": "F147 1.79, O139 1.82, O127 1.96, O128 2.02, O109 2.10, O123 2.12", "O141": "C145 1.33, Ti135 2.05, Ti117 2.07", "C145": "H146 1.09, O141 1.33, F148 1.34, F149 1.43", "F147": "Ti133 1.79"}, "bader_charges_e": {"Ti133": 2.38, "O141": -1.28, "C145": 1.79, "F147": -0.64, "sum over the atoms from the gas": -0.04}, "gap_eV": {"r²SCAN+rVV10": 2.89, "HSE06-D3(BJ)": 4.03}, "dipole_e_Å": -0.15, "other_bonds_since_the_reactants": "Ti135–F149 formed"}]}, "structures": {"about": "Positions in Å of the reacting groups and the atoms that hold them, with the vacuum along +z. The minima and saddles are r²SCAN+rVV10's. The slab is periodic in its plane, so two bonded atoms may be printed a cell apart.", "the path's start": "O109 1.89 1.97 16.47; Ti117 3.78 -1.31 17.37; O123 1.89 -0.92 17.40; O127 -0.02 0.53 18.12; O128 3.79 0.52 18.13; Ti133 1.89 1.03 18.00; Ti135 3.78 -4.09 17.92; O139 1.88 2.66 18.83; O141 3.76 -2.49 18.79; C145 1.99 -1.01 20.84; H146 1.94 -1.79 20.09; F147 1.84 0.23 20.23; F148 3.17 -0.98 21.46; F149 1.03 -1.10 21.74", "the saddle": "O109 1.89 2.00 16.53; Ti117 3.78 -1.27 17.28; O123 1.90 -0.92 17.46; O127 -0.04 0.57 18.04; O128 3.80 0.52 18.16; Ti133 1.87 1.06 18.24; Ti135 3.78 -4.10 17.88; O139 1.90 2.75 18.88; O141 3.80 -2.51 18.79; C145 2.54 -1.51 20.33; H146 2.11 -1.46 19.34; F147 1.69 0.39 20.03; F148 3.58 -0.94 20.76; F149 1.98 -2.23 21.20", "the path's end": "O109 1.87 2.02 16.53; Ti117 3.73 -1.12 17.19; O123 1.88 -0.87 17.34; O127 -0.04 0.56 18.14; O128 3.81 0.59 18.05; Ti133 1.86 1.00 18.35; Ti135 3.75 -4.18 17.90; O139 1.88 2.73 18.89; O141 3.77 -2.36 18.84; C145 3.51 -2.56 20.14; H146 2.52 -2.26 20.48; F147 1.97 0.19 19.95; F148 4.46 -2.04 20.92; F149 3.61 -3.98 20.28"}, "run_times": ["search for the step's paths with the learned potential PET-MAD and D3(BJ) (149 atoms): 1,448 s on 16 vCPUs (AMD EPYC).", "starts for a second search with the learned potential PET-MAD and D3(BJ) (149 atoms): 346 s on 8 vCPUs (Intel Xeon).", "searches for saddles and their ends with a learned potential, and not DFT (149 atoms): 46 s on one shared H100.", "single points on a second search's paths with the learned potential PET-MAD and D3(BJ) (149 atoms): 110 s on 4 vCPUs (Intel Xeon).", "r²SCAN+rVV10 relaxation in our DFT code, with the learned potential PET-MAD choosing the steps, 8 runs (144 to 149 atoms): 66 to 201 s each on 16 vCPUs (AMD EPYC 9755, AMD EPYC 9R45, Intel Xeon, Intel Xeon 6975P-C).", "r²SCAN+rVV10 single point in our DFT code, with a search for lower electronic states, 11 runs (144 to 149 atoms): 89 to 325 s each on 16 vCPUs (AMD EPYC, AMD EPYC 9755, Intel Xeon, Intel Xeon 6975P-C).", "r²SCAN+rVV10 relaxation of a molecule in our DFT code, with the learned potential PET-MAD choosing the steps (5 atoms): 20 s on 8 vCPUs (AMD EPYC).", "r²SCAN+rVV10 single point of a molecule in our DFT code, with a search for lower electronic states (5 atoms): 22 s on 8 vCPUs (AMD EPYC).", "r²SCAN+rVV10 search for saddles and their ends in our DFT code, with the learned potential PET-MAD choosing the steps (149 atoms): 1,616 s on 16 vCPUs (AMD EPYC 9R45).", "rev-vdW-DF2 single point in our DFT code, with a search for lower electronic states, 2 runs (144 to 149 atoms): 51 to 154 s each on 16 vCPUs (AMD EPYC, AMD EPYC 9755).", "RPBE single point in our DFT code, with a search for lower electronic states, 2 runs (144 to 149 atoms): 33 to 70 s each on 16 vCPUs (AMD EPYC, Intel Xeon 6975P-C).", "HSE06-D3(BJ) single point in our DFT code, with a search for lower electronic states (149 atoms): 28 s on one H100.", "ωB97M-V single point in our DFT code, with a search for lower electronic states (149 atoms): 51 s on one H100.", "rev-vdW-DF2 single point of a molecule in our DFT code, with a search for lower electronic states (5 atoms): 11 s on 8 vCPUs (AMD EPYC).", "RPBE single point of a molecule in our DFT code, with a search for lower electronic states (5 atoms): 7 s on 8 vCPUs (AMD EPYC).", "HSE06-D3(BJ) single point of a molecule in our DFT code, with a search for lower electronic states (5 atoms): 18 s on 8 vCPUs (AMD EPYC).", "ωB97M-V single point of a molecule in our DFT code, with a search for lower electronic states (5 atoms): 46 s on 8 vCPUs (AMD EPYC).", "HSE06-D3(BJ) single point in our DFT code, with a search for lower electronic states (144 atoms): 17 s on one H200.", "ωB97M-V single point in our DFT code, with a search for lower electronic states (144 atoms): 1,498 s on 16 vCPUs (Intel Xeon).", "rev-vdW-DF2 single points on 3 structures in our DFT code, with a search for lower electronic states (149 atoms): 429 s on 16 vCPUs (Intel Xeon).", "RPBE single points on 3 structures in our DFT code, with a search for lower electronic states (149 atoms): 145 s on 16 vCPUs (AMD EPYC).", "HSE06-D3(BJ) single points on 3 structures in our DFT code, with a search for lower electronic states (149 atoms): 3,548 s on 16 vCPUs (Intel Xeon).", "ωB97M-V single points on 3 structures in our DFT code, with a search for lower electronic states (149 atoms): 4,260 s on 16 vCPUs (AMD EPYC).", "r²SCAN+rVV10 force constants by finite differences in our DFT code, 4 runs (144 to 149 atoms): 547 to 1,986 s each on 16 vCPUs (AMD EPYC, Intel Xeon).", "r²SCAN+rVV10 force constants by finite differences in our DFT code (5 atoms): 59 s on 8 vCPUs (AMD EPYC)."]}